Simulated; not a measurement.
{"formula": "TaRuRhGe", "space_group": "I-4m2", "property": "orbital make-up of the electronic states", "method": {"name": "r²SCAN, with Löwdin's projections of the states", "program": "our DFT code", "known_error": "In our tests on 61 crystals, our DFT code and VASP agreed within 0.05 eV on a centre and 1 point on a share nine times in ten, but another choice of orbitals often changes a share by 10 to 60% of itself, and typically moves a centre by 0.1 eV, or by 0.3 for an early metal's d and 0.7 for a metal's p."}, "notes": ["Our DFT code projects the states on free atoms' orbitals, made orthogonal by Löwdin's method, and our own script averages over energy, so counts and shares are approximate.", "A shell's centre is the mean energy of the middle 80% of its filled states, over all its element's atoms, and its marks are the means around their 10% and 90% points. Its count includes its share of the bonds, so a formally empty shell has one too.", "Energies are from the Fermi level, and states are counted down to −12 eV, or −17 for Ta 5d, Ge 4s and Ge 4p. A shell may have gaps between its marks, so its centre is a mean and needn't be a level. Weight in a distant band can pull a mark far out, and the centre too.", "Densities of states are of both spins, and are converged to about 5%, except beside narrow peaks and in dips. Those at the Fermi level are averaged over about 0.1 eV, so beside a steep edge they take in its tail.", "The rest of the states lies in shells that aren't named, such as most elements' outer s, or in no orbital, as between the atoms. Most metals' empty p shells aren't projected on, so their neighbours' counts and shares take in part of that weight.", "These states are calculated without spin–orbit coupling, which would split Ta 5d."], "structure": {"cell": {"a": 4.01, "c": 7.31}, "sites": [["Ta", "2a", 0, 0, 0], ["Ru", "2c", 0, 0.5, 0.25], ["Rh", "2d", 0, 0.5, 0.75], ["Ge", "2b", 0, 0, 0.5]], "relaxed_in": "r²SCAN", "starting_structure": "a calculated one from the Alexandria database"}, "values": {"filled_shells": {"Ta 5d": {"electrons_per_atom": 3.8, "centre_eV": -3.73, "lower_mark_eV": -6.7, "upper_mark_eV": -1.4}, "Ru 4d": {"electrons_per_atom": 7.4, "centre_eV": -2.98, "lower_mark_eV": -5.6, "upper_mark_eV": -1.2}, "Rh 4d": {"electrons_per_atom": 8.3, "centre_eV": -3.53, "lower_mark_eV": -5.7, "upper_mark_eV": -1.4}, "Ge 4s": {"electrons_per_atom": 1.3, "centre_eV": -10.34, "lower_mark_eV": -11.4, "upper_mark_eV": -4.6}, "Ge 4p": {"electrons_per_atom": 2.9, "centre_eV": -4.85, "lower_mark_eV": -6.9, "upper_mark_eV": -1.6}}, "states_at_the_fermi_level_per_eV_per_atom": 0.21, "mean_states_per_eV_per_atom_in_ranges_from_the_fermi_level": {"−1.5 to 0 eV": 0.46, "−0.3 to 0 eV": 0.2, "0 to 0.3 eV": 0.36, "0 to 1.5 eV": 0.74}, "shares_at_the_fermi_level_percent": {"Ta 5d": 32, "Rh 4d": 25, "Ru 4d": 23, "Ge 4p": 13, "Ge 4s": 1, "the rest": 5}, "states_at_the_fermi_level_per_eV_per_atom_of_its_element": {"Ta 5d": 0.27, "Ru 4d": 0.19, "Rh 4d": 0.21, "Ge 4s": 0.005, "Ge 4p": 0.11}}, "ground_state": {"method": "r²SCAN", "program": "our DFT code", "energy_above_hull_meV_per_atom": 50, "magnetic_order": "none"}, "notes_on_the_results": {"notes": ["Within 1.5 eV of the Fermi level the density of states, per eV and atom and averaged over about 0.1 eV, is highest (1.15) at +1.40 eV. Within 1.5 eV of the Fermi level it is lowest (0.18) at −0.05 eV."]}, "run_times": {"this_property": ["Our DFT code, r²SCAN single point with density of states (4 atoms, 10×10×10 k-mesh, 19×19×19 k-mesh for the density of states): 36 s on 4 vCPUs (AMD EPYC)."]}}